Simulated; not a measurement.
{"formula": "Np2Tc3Si4", "space_group": "P2_1/c", "property": "magnetic ground state among collinear orders", "method": {"name": "r²SCAN", "program": "dft", "known_error": "On compounds of Ce, Yb and the actinides in our tests, it told rightly whether a magnet has a net moment or is an antiferromagnet in 29 of 41, and gave moments to 30 of 43 that have no magnetic order."}, "notes": ["The moments are spins alone, and a site's is that within a sphere whose radius is about 0.4 of its atom's shortest bond.", "A label such as Tc1 counts that element's sites, in the structure's order.", "The values with spin–orbit coupling rest on a further run, with no atom moved and the spins started along c. All the others leave it out.", "The polarisation is averaged over about 0.1 eV.", "A partly filled 5f shell has several states in r²SCAN, and a calculation can end in one that is up to 0.1 eV per atom above the lowest, with another gap and another ranking of the magnetic orders. In our tests, r²SCAN's volumes for metals with moments on uranium, plutonium or americium ran from 6% too small to 15% too large.", "The moments on neptunium are the spins alone, without the orbital moment, which opposes the spin and is usually as large or larger. The real moments on neptunium, and their order, may be quite different, and in many such metals they vanish.", "DFT can miss strong correlation in the 5f bands of neptunium, so the real states at the Fermi level may be quite different.", "r²SCAN can give a metal moments that are too large, or that the real one lacks, and can choose the wrong order."], "caution": "Some of these results are doubtful; see the notes after them.", "values": {"magnetic_order": "ferromagnetic", "kind_of_order_is_decided_in_this_method": true, "net_moment_μB_per_formula_unit": 6.89, "magnetisation_T": 0.53, "site_moments_μB": {"Np": 3.4, "Tc1": -0.19, "Tc2": -0.2}, "spin_polarisation_at_fermi_level_percent": 40, "with_spin_orbit": {"sizes_of_spin_moments_μB": {"Np": 3.18, "Tc": 0.18}, "net_spin_moment_μB_per_formula_unit": 6.46}, "without_it_on_the_same_k_points": {"sizes_of_spin_moments_μB": {"Np": 3.4, "Tc": 0.2}, "net_spin_moment_μB_per_formula_unit": 6.86}, "list_of_orders": [{"order": "parallel spins", "energy_meV_per_magnetic_atom": 0}, {"order": "spins opposed in none of the Np–Np pairs at 3.45 Å, all at 3.84 Å and all at 4.14 Å", "energy_meV_per_magnetic_atom": 5.4}, {"order": "spins opposed in none of the Np–Np pairs at 3.45 Å, all at 3.84 Å and none at 4.14 Å", "energy_meV_per_magnetic_atom": 10.6}, {"order": "spins opposed in all of the Np–Np pairs at 3.45 Å, none at 3.84 Å and none at 4.14 Å", "energy_meV_per_magnetic_atom": 19.7}]}, "structure": {"cell": {"a": 6.812, "b": 8.1, "c": 5.65, "beta": 103.63}, "sites": [["Np", "4e", 0.2488, 0.0634, 0.5725], ["Tc", "2a", 0, 0, 0], ["Tc", "4e", 0.385, 0.7076, 0.6144], ["Si", "4e", 0.0842, 0.7485, 0.7781], ["Si", "4e", 0.3803, 0.091, 0.1144]], "relaxed_in": "r²SCAN", "starting_structure": "a calculated one from the Materials Project"}, "ground_state": {"method": "r²SCAN", "program": "dft", "energy_above_hull_meV_per_atom": 0}, "notes_on_the_results": {"notes": ["By their coarse meshes of k-points, the list's energies can be several meV off.", "This is the lowest state found from 13 collinear starts. The list's distances and energies, per Np, are from rougher runs with fewer k-points, on the structure relaxed from parallel spins. With the two compared states relaxed and with the full k-points, the best other state lies 4.6 meV per Np higher. The list leaves out further states, from +27 up."]}}